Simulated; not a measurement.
{"formula": "NiIrPt", "space_group": "P4/nmm", "property": "magnetic ground state among collinear orders", "method": {"name": "r²SCAN", "program": "dft", "known_error": "On metals of V to Ni other than oxides and halides in our tests, it told rightly whether a magnet has a net moment or is an antiferromagnet in 82 of 96, made strong magnets' net moments 14% too large on average, and gave moments to 13 of 22 that have no magnetic order. Its competing phases and elements may have used any of our builds. Put on one zero, their energies agreed within 0.13 meV per atom in nine of ten, but about one magnetic run in fifty ended in another state."}, "notes": ["The moments are spins alone, and a site's is that within a sphere whose radius is about 0.4 of its atom's shortest bond.", "The values with spin–orbit coupling rest on a further run, with no atom moved and the spins started along c. All the others leave it out.", "Plain r²SCAN's moments in the antiferromagnetic metals that we tested were about right where the measured ones are large, but 1 to 2 μB too high where those are about 2 μB or less. Plain r²SCAN also gives moments, small or large, to many metals that have no magnetic order."], "caution": "Some of these results are doubtful; see the notes after them.", "values": {"magnetic_order": "antiferromagnetic", "kind_of_order_is_decided_in_this_method": true, "net_moment_μB_per_formula_unit": 0.0, "site_moments_μB": {"Ni": [0.77, -0.77], "Ir": [0.29, -0.29], "Pt": [0.14, -0.14]}, "with_spin_orbit": {"sizes_of_spin_moments_μB": {"Ni": 0.72, "Ir": 0.27}}, "without_it_on_the_same_k_points": {"sizes_of_spin_moments_μB": {"Ni": 0.77, "Ir": 0.29}}, "list_of_orders": [{"order": "spins opposed in all of the Ir–Ir pairs at 2.69 Å, none of the Ni–Ni pairs at 2.71 Å, none of the Ir–Ir pairs at 2.71 Å and none of the Ni–Ni pairs at 5.96 Å", "energy_meV_per_magnetic_atom": -10.8}, {"order": "the ground state's order (spins opposed in all of the Ir–Ir pairs at 2.69 Å, none of the Ni–Ni pairs at 2.71 Å, none of the Ir–Ir pairs at 2.71 Å and all of the Ni–Ni pairs at 5.96 Å)", "energy_meV_per_magnetic_atom": -10.6}, {"order": "parallel spins (0.1 μB on Ir)", "energy_meV_per_magnetic_atom": 0}]}, "structure": {"origin_choice": 2, "cell": {"a": 2.712, "c": 10.971}, "sites": [["Ni", "2c", 0.25, 0.25, 0.2434], ["Ir", "2c", 0.25, 0.25, 0.9138], ["Pt", "2c", 0.25, 0.25, 0.595]], "relaxed_in": "r²SCAN", "starting_structure": "a calculated one from the Alexandria database"}, "ground_state": {"method": "r²SCAN", "program": "dft", "energy_above_hull_meV_per_atom": 59}, "notes_on_the_results": {"notes": ["By their coarse meshes of k-points, the list's energies can be several meV off.", "Spins are parallel out to 5.42 Å, and opposed in all of the Ni–Ni pairs at 5.67 Å and in all at 5.95 Å. The spins form alternating (001) layers, 5.3 to 5.6 Å apart.", "This is the lowest state found from nine collinear starts. The list's distances and energies, per Ni, are from rougher runs with fewer k-points, on the structure relaxed from parallel spins. With the two compared states relaxed and with the full k-points, this state lies 10.6 meV per Ni below parallel spins. The order that is lowest in the list has no final run to set against this one, so the pattern of the opposed spins is in doubt. The list leaves out further states, from +4.0 up."]}}